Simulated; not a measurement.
{"formula": "K3Cr(AsO4)2", "space_group": "P-3m1", "property": "magnetic ground state among collinear orders", "method": {"name": "r²SCAN+U (U = 1 eV on Cr)", "program": "dft", "known_error": "On oxides and halides with a U in our tests, it told rightly whether a magnet has a net moment or is an antiferromagnet in 158 of 184, missed measured ordered moments by 0.3 μB on average, and gave an order to 10 of 11 that really have none. Its competing phases and elements may have used any of our builds. Put on one zero, their energies agreed within 0.13 meV per atom in nine of ten, but about one magnetic run in fifty ended in another state."}, "notes": ["The moments are spins alone, and a site's is that within a sphere whose radius is about 0.4 of its atom's shortest bond.", "In our tests on oxides, the gap in r²SCAN with a U missed measured ones by 0.5 eV on average, and was about as often too wide as too narrow.", "The nearest spins form triangles, whose three spins can't all be opposed. So a non-collinear order, which this search leaves out, may be lower."], "caution": "Some of these results are doubtful; see the notes after them.", "structure": {"cell": {"a": 5.555, "c": 7.465}, "sites": [["K", "1a", 0, 0, 0], ["K", "2d", "1/3", "2/3", 0.2958], ["Cr", "1b", 0, 0, 0.5], ["As", "2d", "1/3", "2/3", 0.7367], ["O", "2d", "1/3", "2/3", 0.9568], ["O", "6i", 0.1669, 0.8331, 0.6599]], "relaxed_in": "r²SCAN+U (U = 1 eV on Cr)", "starting_structure": "a calculated one from the Alexandria database"}, "values": {"magnetic_order": "antiferromagnetic", "kind_of_order_is_decided_in_this_method": true, "net_moment_μB_per_formula_unit": 0.0, "site_moments_μB": {"Cr": [2.45, -2.45]}, "list_of_orders": [{"order": "the ground state's order (spins opposed in 2/3 of the Cr–Cr pairs at 5.56 Å and all at 7.46 Å)", "energy_meV_per_magnetic_atom": -4.4}, {"order": "spins opposed in 2/3 of the Cr–Cr pairs at 5.56 Å and none at 7.46 Å", "energy_meV_per_magnetic_atom": -4.4}, {"order": "parallel spins", "energy_meV_per_magnetic_atom": 0}, {"order": "spins opposed in none of the Cr–Cr pairs at 5.56 Å and all at 7.46 Å", "energy_meV_per_magnetic_atom": 0.0}]}, "ground_state": {"method": "r²SCAN+U", "program": "dft", "energy_above_hull_meV_per_atom": 41}, "notes_on_the_results": {"notes": ["By their coarse meshes of k-points, the list's energies can be several meV off.", "Spins are opposed in 2/3 of the Cr–Cr pairs at 5.56 Å and in all at 7.46 Å. The spins form alternating (011) layers, 4.0 Å apart.", "This is the lowest state found from five collinear starts. The list's distances and energies, per Cr, are from rougher runs with fewer k-points, on the structure relaxed from parallel spins. With the full k-points, and relaxed only where that promised a gain, this state lies 4.4 meV per Cr below parallel spins. Relaxing this order promised next to no gain, so its structure is the one to which the parallel start relaxed. The list leaves out the state without moments, which lies at +3185."]}}